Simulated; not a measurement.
{"material": "amorphous SiO₂/largely crystalline HfO₂ with an oxide layer of 50% Dy and 50% In, at 3.6×10¹⁴ cations/cm²", "family": "thinner and thicker dipole layers between amorphous silica and largely crystalline hafnia", "design": {"dopant": "Dy", "codopant": "In", "share": 50, "cations": 4}, "added_cations_1e14_per_cm2": {"Dy": 1.81, "In": 1.81}, "method": "Learned potentials made this structure. NEP89 quenched the two films, and PET-MAD relaxed them, and then, with every mass set to 25 u, melted the middle of the stack at 5000 K, held it at 3200 K for 4.5 ps, cooled it to 1400 K in 9 ps and then to 100 K, and relaxed it. r²SCAN in our DFT code at 500 eV (PAW, Γ point, dipole correction) then relaxed it for up to 12 steps, towards 0.12 eV/Å. Atoms tagged 0 stayed where the potentials put them, and those tagged 2 moved as one body. The undoped stacks' and crystalline oxides' values were calculated beforehand in our DFT code, with the same PAW files. A threshold shift is the vacuum step of a blank, which is the same stack with a layer of HfO₂, less this stack's. The learned potential is poor for open 4f shells, so it melted Y in place of Dy, and only the DFT relaxation tells the two apart. There Dy is trivalent, with its 4f electrons held in the core, so their levels are left out of the gap. The blank's layer has as many cations as this one. What HSE06 adds to the blank is taken from a blank with eight. No cell was tested for whether bonds still join the silica to the hafnia.", "check_against_measurements": "At this dose the method failed its check. With La, Al and Y, mean shifts from the blank were 0.165 V off, where predicting no shift gives 0.166, though the three came out in the measured order. From the stack with no layer, which wasn't the check's zero, they were 0.05 V off. The measured values were interpolated or scaled from other doses, and the other elements and quantities are unchecked at this one. Measured with Dy alone, in other stacks: about −0.25 V from a 1 nm cap, of which an unknown share reached the interface (Van Elshocht et al., Journal of Vacuum Science and Technology B 27, 209, 2009). No measured shift was compared for In.", "limits": "There is no silicon channel, gate metal or fixed charge, and the layer was put at the interface by hand. The potentials have no explicit long-range electrostatics. PET-MAD's energies favour large dipoles more than r²SCAN's do, so it probably exaggerates differences between layers. The slab's free faces can set its gap. The melt's height is fixed by an assumed volume for each oxide, which the added thickness mostly repeats.", "note": "This is one small glass. Its step scatters from glass to glass by 0.6 to 1.2 V, depending on the layer, so only the mean of many is a prediction. A state's shares are as our DFT code divides it among the atoms, and another division would give other shares.", "caution": "Some of these results are doubtful; see the notes after them.", "zero_of_the_shifts": "The blank only adds HfO₂ to HfO₂, which should shift nothing, yet its vacuum step lies 0.21 ± 0.05 V from that of the stack with no layer, for an unknown cause. So the zero of these shifts is unsure by about that much, and those from the blank were mostly more negative than the measured ones. This layer's mean shift is negative from the blank and positive from the stack with no layer, so the calculation doesn't show which way it moves a threshold.", "threshold_shift_of_all_cells_V": {"mean": -0.118, "standard_error": 0.064, "cells": 128, "mean_from_the_stack_with_no_layer": 0.095}, "r2SCAN": {"vacuum_step_hafnia_less_silica_eV": -1.612, "slab_gap_eV": 3.737, "highest_filled_state_shares": {"Si": 0.04, "O": 0.95, "Hf": 0.0, "In": 0.0, "Dy": 0.01}, "lowest_empty_state_shares": {"Si": 0.01, "O": 0.54, "Hf": 0.34, "In": 0.1, "Dy": 0.0}, "threshold_shift_V": -0.557, "largest_force_left_eV_per_angstrom": 0.096, "dopants": {"Dy": {"effective_coordination_number": 5.04, "oxygen_bond_angstrom": 2.234, "share_of_its_oxygens_on_Si": 0.5, "share_of_its_oxygens_on_Hf": 0.75}, "In": {"effective_coordination_number": 4.58, "oxygen_bond_angstrom": 2.12, "share_of_its_oxygens_on_Si": 0.36, "share_of_its_oxygens_on_Hf": 0.82}}, "Si_O_Si_bridges": 40, "oxygens_on_one_Si": 17, "O_O_bonds": 0}, "structure_from_the_learned_potentials": {"cell_angstrom": [10.5, 10.5, 28.0], "elements": "Si Si O O Si O Si O Si Si O O O O O O Si O O Si O O Si O O O O O Si O O O O Si O O Si Si O O Si O Si Si O O Si Si O O O O O O Si O O O O O O O Si O O Si O Si Si O O Si O O O O O O Hf O Hf O O O Hf O O O O O O O Hf O O Hf O O O Hf O Hf Hf Hf Hf O Hf O Hf Hf O Hf O O O O O Hf O O Hf Hf O O Hf Hf O O O O O O O O O Hf Hf O O O Hf O Hf Hf O O In O O O Dy O Dy In", "tags": "0101000011100001110111100100111111100110000111000101011000111001111011102221111221112111112212221111212212212112212121122121211112111222112111121111111111", "positions_angstrom": [[4.026, 0.804, 6.196], [9.567, 6.328, 10.609], [7.85, 9.579, 5.35], [8.111, 6.319, 9.906], [6.425, 9.243, 6.108], [7.815, 1.216, 8.564], [9.622, 6.257, 6.025], [5.628, 2.714, 8.843], [3.904, 10.431, 12.798], [3.005, 7.748, 12.196], [1.855, 8.304, 13.102], [0.784, 2.546, 5.505], [5.471, 4.987, 5.556], [0.204, 5.222, 5.325], [9.85, 6.064, 7.644], [4.04, 9.014, 12.046], [7.24, 2.59, 9.204], [2.892, 0.16, 14.032], [6.724, 6.075, 7.617], [7.177, 5.394, 8.98], [10.392, 4.999, 10.015], [2.576, 7.4, 10.697], [8.514, 5.637, 13.51], [9.876, 7.841, 5.678], [8.093, 5.905, 5.516], [3.755, 1.196, 11.766], [2.8, 4.302, 5.444], [1.184, 4.244, 7.518], [6.368, 9.093, 13.667], [7.617, 2.804, 10.762], [1.545, 6.576, 8.608], [3.695, 3.599, 10.298], [8.844, 1.998, 13.104], [4.737, 4.019, 9.141], [5.75, 5.132, 9.751], [3.598, 0.368, 7.729], [8.024, 10.09, 8.473], [1.475, 7.893, 9.602], [3.628, 6.314, 12.835], [4.524, 2.376, 6.04], [1.084, 0.961, 5.808], [5.212, 10.276, 5.724], [9.383, 9.387, 5.92], [8.117, 9.625, 11.552], [3.778, 1.828, 15.98], [0.589, 9.716, 15.515], [1.238, 4.073, 5.906], [2.177, 0.593, 8.518], [4.113, 4.438, 7.697], [6.252, 2.678, 12.95], [6.049, 7.687, 5.709], [1.809, 9.458, 9.15], [2.629, 0.649, 5.328], [8.21, 9.428, 9.929], [7.531, 2.018, 12.197], [6.734, 9.429, 7.71], [9.28, 9.691, 7.525], [1.032, 0.646, 7.396], [7.868, 3.96, 8.559], [3.952, 0.056, 17.718], [7.274, 0.503, 11.704], [10.432, 10.447, 5.227], [4.257, 4.004, 6.139], [7.012, 8.606, 12.263], [9.324, 6.17, 12.202], [2.89, 2.363, 10.987], [2.125, 1.627, 9.735], [0.467, 5.274, 8.538], [2.274, 6.871, 16.996], [9.478, 9.457, 12.349], [1.97, 3.142, 12.057], [6.55, 6.152, 6.023], [5.371, 10.034, 21.961], [7.837, 8.615, 20.619], [2.821, 10.158, 22.075], [2.863, 8.453, 16.596], [5.545, 7.824, 14.243], [0.211, 1.351, 20.144], [4.531, 8.637, 17.888], [10.344, 10.185, 22.118], [9.673, 1.611, 21.765], [4.137, 3.493, 17.848], [0.066, 8.468, 20.067], [3.891, 6.634, 17.701], [9.44, 4.948, 21.632], [1.242, 1.595, 16.311], [8.702, 6.845, 14.653], [9.113, 5.88, 17.053], [6.309, 1.43, 16.164], [10.407, 5.054, 19.894], [2.932, 6.815, 22.002], [7.861, 4.763, 20.448], [10.45, 1.696, 18.036], [0.436, 3.274, 21.911], [8.306, 6.641, 22.092], [6.592, 10.219, 20.392], [4.077, 4.184, 14.372], [10.472, 7.643, 10.298], [6.745, 3.622, 17.981], [2.364, 10.442, 15.942], [5.4, 1.559, 20.156], [5.351, 5.11, 17.914], [4.076, 8.497, 21.513], [1.766, 3.27, 20.386], [5.209, 1.688, 17.841], [2.588, 8.524, 20.099], [1.477, 10.221, 20.468], [6.127, 8.572, 16.821], [4.128, 1.311, 21.766], [7.541, 10.316, 16.581], [9.137, 0.964, 16.622], [9.498, 8.29, 21.67], [0.246, 6.701, 21.974], [5.28, 8.52, 19.791], [2.666, 5.062, 20.158], [9.015, 2.619, 19.08], [5.653, 2.001, 22.773], [2.44, 3.248, 16.604], [6.639, 0.199, 18.414], [8.523, 3.221, 22.474], [6.802, 6.589, 20.575], [8.616, 4.362, 18.39], [7.911, 1.131, 21.044], [0.786, 7.204, 16.056], [4.195, 5.198, 21.667], [7.603, 7.091, 16.5], [7.512, 9.554, 14.726], [1.318, 3.582, 14.817], [1.396, 7.027, 18.371], [3.352, 3.275, 21.836], [7.001, 6.388, 18.439], [6.039, 5.712, 15.99], [2.159, 5.293, 16.457], [5.424, 7.027, 21.949], [2.606, 1.406, 20.244], [1.559, 6.725, 20.404], [5.32, 5.864, 14.059], [1.036, 10.342, 18.321], [5.884, 4.554, 22.453], [9.966, 3.56, 16.815], [2.301, 4.613, 13.356], [8.664, 8.673, 17.228], [0.075, 5.304, 15.629], [6.713, 3.068, 21.534], [5.368, 10.461, 13.595], [5.266, 5.277, 19.964], [0.164, 8.633, 17.556], [1.517, 3.026, 18.387], [0.9, 5.888, 13.815], [9.18, 4.4, 14.32], [10.47, 8.315, 13.893], [6.963, 5.424, 13.155], [9.926, 2.236, 14.851], [5.198, 2.141, 14.511]]}, "structure_after_r2SCAN": {"cell_angstrom": [10.5, 10.5, 28.0], "elements": "Si Si O O Si O Si O Si Si O O O O O O Si O O Si O O Si O O O O O Si O O O O Si O O Si Si O O Si O Si Si O O Si Si O O O O O O Si O O O O O O O Si O O Si O Si Si O O Si O O O O O O Hf O Hf O O O Hf O O O O O O O Hf O O Hf O O O Hf O Hf Hf Hf Hf O Hf O Hf Hf O Hf O O O O O Hf O O Hf Hf O O Hf Hf O O O O O O O O O Hf Hf O O O Hf O Hf Hf O O In O O O Dy O Dy In", "tags": "0101000011100001110111100100111111100110000111000101011000111001111011102221111221112111112212221111212212212112212121122121211112111222112111121111111111", "positions_angstrom": [[4.026, 0.804, 6.196], [9.552, 6.395, 10.556], [7.85, 9.579, 5.35], [8.107, 6.349, 9.853], [6.425, 9.243, 6.108], [7.815, 1.216, 8.564], [9.622, 6.257, 6.025], [5.628, 2.714, 8.843], [3.867, 10.593, 12.778], [2.958, 7.941, 12.154], [1.806, 8.577, 13.002], [0.784, 2.546, 5.505], [5.471, 4.987, 5.556], [0.204, 5.222, 5.325], [9.85, 6.064, 7.644], [4.014, 9.184, 12.008], [7.246, 2.605, 9.168], [2.892, 0.384, 14.029], [6.724, 6.075, 7.617], [7.183, 5.389, 8.962], [10.39, 5.047, 10.025], [2.556, 7.469, 10.686], [8.436, 5.852, 13.451], [9.876, 7.841, 5.678], [8.093, 5.905, 5.516], [3.716, 1.366, 11.769], [2.8, 4.302, 5.444], [1.184, 4.244, 7.518], [6.325, 9.27, 13.65], [7.646, 2.89, 10.712], [1.549, 6.579, 8.606], [3.663, 3.675, 10.259], [8.776, 2.152, 13.089], [4.749, 4.031, 9.129], [5.769, 5.128, 9.749], [3.598, 0.368, 7.729], [8.024, 10.09, 8.473], [1.467, 7.919, 9.562], [3.559, 6.538, 12.853], [4.524, 2.376, 6.04], [1.084, 0.961, 5.808], [5.212, 10.276, 5.724], [9.383, 9.387, 5.92], [8.065, 9.747, 11.534], [3.721, 2.1, 15.925], [0.54, 10.029, 15.447], [1.238, 4.073, 5.906], [2.177, 0.593, 8.518], [4.113, 4.438, 7.697], [6.198, 2.838, 12.857], [6.049, 7.687, 5.709], [1.809, 9.483, 9.136], [2.629, 0.649, 5.328], [8.176, 9.458, 9.938], [7.488, 2.146, 12.152], [6.734, 9.429, 7.71], [9.28, 9.691, 7.525], [1.032, 0.646, 7.396], [7.871, 3.966, 8.503], [3.907, 0.361, 17.676], [7.225, 0.625, 11.673], [10.432, 10.447, 5.227], [4.257, 4.004, 6.139], [6.969, 8.74, 12.266], [9.259, 6.302, 12.138], [2.824, 2.476, 10.949], [2.109, 1.662, 9.716], [0.467, 5.274, 8.538], [2.211, 7.182, 16.902], [9.433, 9.623, 12.315], [1.91, 3.306, 11.998], [6.55, 6.152, 6.023], [5.319, 10.395, 21.876], [7.784, 8.976, 20.533], [2.769, 10.518, 21.989], [2.804, 8.758, 16.507], [5.495, 8.02, 14.258], [0.172, 1.704, 20.066], [4.454, 8.94, 17.83], [10.292, 10.546, 22.032], [9.62, 1.972, 21.679], [4.097, 3.813, 17.745], [0.007, 8.814, 19.98], [3.828, 6.939, 17.624], [9.388, 5.309, 21.546], [1.188, 1.922, 16.252], [8.658, 7.078, 14.562], [9.041, 6.213, 16.962], [6.254, 1.721, 16.064], [10.355, 5.424, 19.814], [2.88, 7.176, 21.917], [7.809, 5.124, 20.362], [10.403, 2.05, 17.972], [0.384, 3.635, 21.826], [8.253, 7.002, 22.007], [6.54, 10.58, 20.306], [3.977, 4.398, 14.323], [10.458, 7.705, 10.244], [6.695, 3.93, 17.947], [2.304, 10.755, 15.931], [5.348, 1.92, 20.07], [5.304, 5.42, 17.85], [4.024, 8.858, 21.428], [1.714, 3.631, 20.3], [5.174, 2.014, 17.75], [2.536, 8.885, 20.013], [1.425, 10.582, 20.383], [6.058, 8.9, 16.793], [4.076, 1.672, 21.68], [7.493, 10.63, 16.516], [9.086, 1.279, 16.583], [9.446, 8.651, 21.584], [0.193, 7.061, 21.888], [5.231, 8.873, 19.715], [2.614, 5.423, 20.072], [8.989, 2.988, 19.05], [5.601, 2.362, 22.688], [2.405, 3.56, 16.503], [6.617, 0.556, 18.336], [8.471, 3.581, 22.388], [6.75, 6.95, 20.49], [8.566, 4.71, 18.321], [7.859, 1.492, 20.958], [0.72, 7.501, 15.971], [4.143, 5.559, 21.582], [7.531, 7.422, 16.4], [7.472, 9.718, 14.715], [1.246, 3.869, 14.744], [1.346, 7.363, 18.284], [3.3, 3.636, 21.751], [6.949, 6.722, 18.353], [5.989, 5.974, 15.946], [2.102, 5.605, 16.361], [5.372, 7.388, 21.864], [2.554, 1.767, 20.159], [1.507, 7.086, 20.319], [5.246, 6.066, 14.042], [0.997, 10.679, 18.233], [5.832, 4.914, 22.368], [9.898, 3.879, 16.765], [2.214, 4.836, 13.258], [8.597, 8.981, 17.18], [-0.0, 5.597, 15.551], [6.661, 3.429, 21.448], [5.335, 10.626, 13.565], [5.22, 5.619, 19.891], [0.104, 8.959, 17.469], [1.476, 3.383, 18.3], [0.84, 6.146, 13.728], [9.105, 4.628, 14.28], [10.449, 8.567, 13.869], [6.878, 5.633, 13.129], [9.87, 2.514, 14.808], [5.096, 2.346, 14.398]]}, "notes_on_the_results": {"known_limit": "Where our DFT code holds a lanthanide's 4f shell in the core, it uses pslibrary's PAW files with an added f projector. That projector was set by agreement with VASP, so a repeat in VASP isn't wholly independent. "}, "run_times": ["melt and quench of 2 cells with the learned potential PET-MAD, 64 runs (154 atoms): 1,740 to 5,097 s each on 4 vCPUs (AMD EPYC, Intel Xeon).", "r²SCAN relaxation in our DFT code, 128 runs (154 atoms): 79 to 1,364 s each on 16 vCPUs (AMD EPYC, Intel Xeon).", "HSE06 single point in our DFT code, 4 runs (154 atoms): 399 to 471 s each on 16 vCPUs (AMD EPYC)."]}